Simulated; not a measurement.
{"formula": "Ca2RhIrZn", "space_group": "Imm2", "property": "relaxed structure and formation energy", "method": {"name": "r²SCAN", "program": "dft", "known_error": "On alloys and other crystals with few anions or none in our tests, it missed measured formation enthalpies by 0.05 eV per atom and volumes by 1.5% on average. Its competing phases and elements may have used any of our builds. Put on one zero, their energies agreed within 0.13 meV per atom in nine of ten, but about one magnetic run in fifty ended in another state."}, "notes": ["A learned potential took the relaxation's first steps, and DFT finished it. No distortion of lower symmetry was looked for, except any that an order of spins or orbitals brings, so the crystal may be unstable against one.", "The values with spin–orbit coupling rest on a further run, with no atom moved and the spins started along c. All the others leave it out.", "The hull is built from a list of measured and predicted phases of these elements, in the same method. Most of those were relaxed by a learned potential and then loosely by DFT, which in a few left the potential's cell as it was.", "In our tests the cohesive energies of 22 transition metals missed by 0.4 eV per atom on average, and a compound carries its elements' errors in proportion.", "The states at the Fermi level are averaged over about 0.1 eV.", "The formation energy is relative to fcc Ca, fcc Rh, fcc Ir and hcp Zn.", "Our list of phases has no other structure of this formula, so none was compared.", "The magnetic orders were compared without spin–orbit coupling, which is strong on Rh, and can change which is lowest."], "caution": "Some of these results are doubtful; see the notes after them.", "structure": {"cell": {"a": 4.246, "b": 8.829, "c": 5.417}, "sites": [["Ca", "4d", 0, 0.3014, 0], ["Rh", "2a", 0, 0, 0.2654], ["Ir", "2a", 0, 0, 0.7375], ["Zn", "2b", 0, 0.5, 0.4977]], "relaxed_in": "r²SCAN", "before_relaxation": {"source": "a calculated one from the Open Quantum Materials Database", "space_group": "Imm2", "cell": {"a": 4.262, "b": 8.803, "c": 5.526}, "sites": [["Ca", "4d", 0, 0.3006, 0], ["Rh", "2a", 0, 0, 0.2675], ["Ir", "2a", 0, 0, 0.7348], ["Zn", "2b", 0, 0.5, 0.4981]]}}, "values": {"formation_energy_eV_per_atom": -0.481, "energy_above_hull_meV_per_atom": 24, "cohesive_energy_eV_per_atom": 4.12, "band_gap_eV": 0.0, "states_at_fermi_level_per_eV_per_atom": 0.47, "unenhanced_sommerfeld_coefficient_mJ_per_K2_per_mol_of_atoms": 1.11, "density_g_per_cm3": 7.21, "volume_Å3_per_atom": 20.31, "magnetic_order": "ferromagnetic", "kind_of_order_is_decided_in_this_method": false, "net_moment_μB_per_formula_unit": 0.56, "formation_energy_with_spin_orbit_eV_per_atom": -0.473, "band_gap_with_spin_orbit_eV": 0.0, "states_at_fermi_level_with_spin_orbit_per_eV_per_atom": 0.6, "dimensions_of_bonding": 3, "is_polar": true, "nearest_neighbours_Å": {"Ir–Zn": 2.55, "Rh–Ir": 2.56, "Ca–Ir": 3.02}, "neighbours": {"Ca": "3 Ir (1 at 3.02 and 2 at 3.04 Å), 3 Rh (1 at 3.02 and 2 at 3.03 Å), 4 Zn (1 at 3.22, 1 at 3.24 and 2 at 3.40 Å) and 5 Ca (1 at 3.51 and 4 at 3.56 Å)", "Rh": "2 Ir at 2.56 and 2.86 Å, 2 Zn at 2.57 Å and 6 Ca (2 at 3.02 and 4 at 3.03 Å)", "Ir": "2 Zn at 2.55 Å, 2 Rh at 2.56 and 2.86 Å and 6 Ca (2 at 3.02 and 4 at 3.04 Å)", "Zn": "2 Ir at 2.55 Å, 2 Rh at 2.57 Å and 8 Ca (2 at 3.22, 2 at 3.24 and 4 at 3.40 Å) [distorted icosahedron]"}, "lowest_mixture_of_other_formulas": [{"formula": "Ca2Ir3Zn", "space_group": "Pmna", "share_of_atoms": 0.4, "formation_energy_eV_per_atom": -0.571, "structure_is_from": "our own calculations"}, {"formula": "Ca3Rh2Zn2", "space_group": "Pbcm", "share_of_atoms": 0.292, "formation_energy_eV_per_atom": -0.463, "structure_is_from": "Alexandria"}, {"formula": "Ca2Rh2Zn", "space_group": "Immm", "share_of_atoms": 0.25, "formation_energy_eV_per_atom": -0.49, "structure_is_from": "OQMD"}, {"formula": "Ca5Rh2", "space_group": "C2/c", "share_of_atoms": 0.058, "formation_energy_eV_per_atom": -0.333, "structure_is_from": "Alexandria"}], "energy_above_that_mixture_meV_per_atom": 24}, "notes_on_the_results": {"notes": ["The magnetic order is undecided, since the lowest states are too close to rank with confidence. DFT often gives a metal weak moments that the real one lacks, so this one's may not be real.", "Spin–orbit coupling takes its largest spin moment from 0.31 to 0.11 μB."]}, "run_times": {"relaxation_and_ground_state": ["The learned potential PET-MAD, first guess at the structure, which DFT may not use (5 atoms): 9 s on 4 vCPUs (AMD EPYC).", "r²SCAN single point, 8 runs: from 8 s (5 atoms, 96 k-points, spin-polarised) to 29 s (5 atoms, 864 k-points, spin-polarised) on 4 vCPUs (AMD EPYC), summing to 2.5 min.", "r²SCAN single point, 7 runs (10 atoms, spin-polarised): from 12 s (288 k-points, light settings) to 24 s (240 k-points, light settings) on 16 vCPUs, summing to 1.9 min.", "r²SCAN relaxation (5 atoms, 432 k-points, spin-polarised, 7 steps): 20 s on 16 vCPUs (AMD EPYC).", "r²SCAN single point with band energies (5 atoms, 864 k-points, bands at 313 k-points, spin-polarised): 22 s on 16 vCPUs (AMD EPYC).", "r²SCAN single point with density of states (5 atoms, 245 k-points, 1,960-point k-mesh for the density of states, spin-polarised): 21 s on 16 vCPUs (AMD EPYC).", "r²SCAN+SOC single point with density of states (5 atoms, 245 k-points, 1,960-point k-mesh for the density of states): 41 s on 16 vCPUs (AMD EPYC).", "Together these used 69 vCPU-minutes."]}}